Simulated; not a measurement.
{"title": "Selective deposition: the packing of a layer of aniline on bare TiN(100)", "series": [{"series": "Selective deposition: a layer of aniline on each surface", "what_changes": "the surface"}, {"series": "Selective deposition: a layer of each inhibitor on bare TiN(100)", "what_changes": "the inhibitor"}], "layer": "a layer of C₆H₆N from aniline, held by N–Ti bonds", "equation": "aniline → C₆H₆N* + ½ H₂", "notation": "A star marks what is bound to the surface.", "method": {"slab": "The slab was cut from the bulk crystal, with 4 atomic layers. The lowest 2 are held at the bulk's places. Its pattern was then repeated in a wider cell. For this record DFT relaxed all but the 80 held atoms of the slab's 160 (Ti₈₀N₈₀), in a periodic cell of 13.36 by 13.36 Å at 90° (1.78 nm²) that is 25 Å high.", "dft": "Plane-wave PAW DFT, with a cutoff of 510 eV (around which the plane waves fade out), a 2×2 mesh of k-points shifted from Γ by 0.5 and 0.5 of a step, Gaussian smearing of 0.2 eV and a dipole correction. Each gas is one molecule in a box, at the same cutoff. Structures were converged on r²SCAN+rVV10's own forces, nearly always to 0.04 eV/Å, and to 0.1 unless a doubt says otherwise, by our optimiser, in which a learned potential only chooses the next point. Each energy is then a single point with a search for lower electronic states, magnetic ones included. The values in optB88-vdW, rev-vdW-DF2 and RPBE are such single points on r²SCAN+rVV10's structures, and not those methods' own minima or saddles. RPBE has no dispersion term, so can put a state that dispersion binds, as it does a large adsorbed molecule, far too high.", "form": "Its form is the product of a first reaction on the clean face: scission of its N–H bond at the face's N. Our rule on r²SCAN+rVV10's rates picked it as the likeliest to last, of the forms that were calculated. The hydrogen that it leaves on the face is taken to go as H₂, with no barrier calculated. The fragment may well go on to lose more, which this layer leaves out.", "search": "Molecules were added one at a time, from 885 starts in all, which the potential PET-MAD (PET-MAD-S 1.6, learned from r²SCAN without spin), with D3(BJ) added, relaxed and ranked. The molecules could change their sites, and evenly spaced starts were tried too. The best were also annealed from 450 K with a second learned potential. At each listed coverage DFT took a few steps from the best few of each search, and relaxed the lowest. A lower packing may exist.", "lower_forms": "In r²SCAN+rVV10, a start from the packing of an inhibitor with other tails found the cell with 2 molecules 0.05 eV lower, the cell with 3 molecules 0.07 eV lower and the cell with 4 molecules 0.10 eV lower. DFT relaxed each such form, in which molecules or protons have moved, and perhaps some of the face's own atoms and bonds. The energies below are the lowest forms', but the structures, their other properties and the run times are the first search's."}, "known_errors": ["This method's transition states missed our check against measurements: r²SCAN+rVV10 put 18 of 19, mostly of small molecules on silicon and metals, lower against the gas than experiments do, and was off by 0.38 eV on average (76% of their mean size, or 3.7 decades in a rate at 250 °C), and rev-vdW-DF2 by 0.30 eV (59%). A second check judged r²SCAN+rVV10's mean errors by pass marks that we fixed beforehand. Its measurements are mostly of small molecules, and its desorptions mostly of weakly bound ones, near 200 K. The 55 free-energy barriers to desorption from metals were 22% off, mostly too high, which passes, but is no better than guessing one value for all (rev-vdW-DF2 was 30% off, mostly too low, and misses). Without Au and Ag r²SCAN+rVV10's error is 32%, which would miss. The 31 on bare oxides and graphite were 18% off, which passes (rev-vdW-DF2 was 29% off, and misses). The 20 prefactors of desorption were 1.5 decades off, mostly too high, which only just passes, but is no better than guessing one value for all. The 16 free-energy barriers to a first reaction on metals were 26% off, mostly too low, which misses (rev-vdW-DF2 was 26% off, mostly too low, and misses). The 14 free-energy barriers to a layer's decomposition on metals were 51% off, mostly too high, which misses, and is no better than guessing one value for all (rev-vdW-DF2 was 50% off, and misses). The worst was four times too high, in a perfect layer that left its fragments no free site, and 3 more layers gave no value. The 10 chances that a precursor reacts at a collision were 4.2 decades off, too high in 8, which misses, and is no better than guessing one value for all (rev-vdW-DF2 was 4.0 decades off, too high in 8, and misses). About half of those references are our estimates from the dose that saturates a face, whereas the calculation is for its best site. The 12 chances that H₂ or CH₄ reacts at a collision with a metal were 1.6 decades off, too high in 12, which passes (rev-vdW-DF2 was 1.0 decades off, too high in 10, and passes). The 43 full layers' densities were 27% off, which misses. On metals the outcome was right for 42 of 43 molecules that react on heating, and 18 of 27 that leave whole, which misses. Another 5 of its slowest cases hadn't ended. No rate was checked for a precursor of Mo, Ru or Hf, on a native oxide, or for any precursor on a layer.", "Of 30 random early layers that were searched again, twice as hard and from another seed, 28 (nine on conductors) were compared in r²SCAN+rVV10, as the other two had since been given another form. The full layer's count changed in 10 (36%), by one molecule in seven and by two in three, so its density is rough. At the same coverage the mean energy of adding moved by 0.05 eV on average (4% of its mean size), either way. The first molecule's moved by over 0.1 eV in five, and by 0.69 eV (32%) at most.", "Every molecule takes one form, that of the first on the clean face, and counts only if it lies about as close to the face as that. Later reactions, such as further bonds to the face or cross-links, are left out, as are the barriers to adding each molecule. The cell holds a whole number of molecules, so the density comes in steps of 0.56 per nm². A real layer has disorder and gaps that so small a cell can't show.", "Energies are electronic ones, extrapolated to no smearing, with no zero-point, thermal or entropy terms and no spin–orbit coupling. They hold for this slab and coverage, and the slab's size wasn't varied for this case.", "These are calculated steps on ideal slabs, and no forecast of whether or where a film grows, even where the methods agree. A rule that we built on such steps called 22 of 50 published cases of selective deposition rightly (44%), where always saying “no selectivity” gets 25."], "doubts": ["Some of these results are doubtful; see the notes after them."], "coverages": {"about": "An energy of adding is the equation's, for each molecule that was added since the row before, and is negative where that is favourable. Heights are those of each molecule's top atom above the clean face's four highest heavy atoms. The hidden share and the widest opening (a circle's diameter) are of the molecules' van der Waals spheres, seen from straight above. The spacing is the mean distance to the nearest molecule's foot. Charges are Bader's, for each molecule's largest fragment. All but the energies are r²SCAN+rVV10's.", "in_order": [{"molecules": 0, "per_nm2": 0.0, "dipole_e_Å": -0.25, "work_function_eV": 2.81}, {"molecules": 1, "per_nm2": 0.6, "energy_of_adding_eV": {"r²SCAN+rVV10": -1.27, "rev-vdW-DF2": -0.99, "optB88-vdW": -1.19, "RPBE": 0.21}, "bonds_to_the_face": {"N–Ti": {"for_each_molecule": 1.0, "mean_Å": 2.09}, "C–Ti": {"for_each_molecule": 1.0, "mean_Å": 2.66}}, "heights_Å": [3.6], "spacing_Å": 13.4, "hidden_share": 0.21, "widest_opening_Å": 11.3, "charge_e": -0.68, "dipole_e_Å": -0.53, "work_function_eV": 3.08}, {"molecules": 2, "per_nm2": 1.1, "bonds_to_the_face": {"N–Ti": {"for_each_molecule": 1.0, "mean_Å": 2.07}, "C–Ti": {"for_each_molecule": 1.0, "mean_Å": 2.66}}, "heights_Å": [3.7, 3.9], "spacing_Å": 4.6, "hidden_share": 0.42, "widest_opening_Å": 6.7, "charge_e": -0.66, "dipole_e_Å": -0.71, "work_function_eV": 3.26}, {"molecules": 3, "per_nm2": 1.7, "bonds_to_the_face": {"N–Ti": {"for_each_molecule": 1.0, "mean_Å": 2.08}, "C–Ti": {"for_each_molecule": 0.7, "mean_Å": 2.65}}, "heights_Å": [2.9, 4.1, 4.1], "spacing_Å": 4.8, "hidden_share": 0.63, "widest_opening_Å": 5.8, "charge_e": -0.66, "dipole_e_Å": -0.88, "work_function_eV": 3.42}, {"molecules": 4, "per_nm2": 2.2, "bonds_to_the_face": {"N–Ti": {"for_each_molecule": 1.0, "mean_Å": 2.04}, "C–Ti": {"for_each_molecule": 0.2, "mean_Å": 2.63}}, "heights_Å": [3.6, 4.7, 4.9, 5.8], "spacing_Å": 4.4, "hidden_share": 0.72, "widest_opening_Å": 3.6, "charge_e": -0.62, "dipole_e_Å": -0.95, "work_function_eV": 3.48}, {"molecules": 5, "per_nm2": 2.8, "bonds_to_the_face": {"N–Ti": {"for_each_molecule": 1.0, "mean_Å": 2.02}, "C–Ti": {"for_each_molecule": 0.4, "mean_Å": 2.63}}, "heights_Å": [3.7, 4.8, 5.0, 6.0, 6.1], "spacing_Å": 4.2, "hidden_share": 0.82, "widest_opening_Å": 3.3, "charge_e": -0.6, "dipole_e_Å": -1.04, "work_function_eV": 3.57}, {"molecules": 6, "per_nm2": 3.4, "bonds_to_the_face": {"N–Ti": {"for_each_molecule": 1.0, "mean_Å": 2.02}, "C–Ti": {"for_each_molecule": 0.3, "mean_Å": 2.58}}, "heights_Å": [4.4, 4.7, 4.8, 5.9, 6.0, 6.1], "spacing_Å": 3.6, "hidden_share": 0.94, "widest_opening_Å": 1.1, "charge_e": -0.59, "dipole_e_Å": -1.13, "work_function_eV": 3.65}, {"molecules": 7, "per_nm2": 3.9, "bonds_to_the_face": {"N–Ti": {"for_each_molecule": 1.0, "mean_Å": 2.0}, "C–Ti": {"for_each_molecule": 0.1, "mean_Å": 2.67}}, "heights_Å": [4.5, 5.6, 6.1, 6.1, 6.2, 6.3, 6.6], "spacing_Å": 3.7, "hidden_share": 0.95, "widest_opening_Å": 1.0, "charge_e": -0.56, "dipole_e_Å": -1.07, "work_function_eV": 3.58}, {"molecules": 8, "per_nm2": 4.5, "is": "the full layer", "bonds_to_the_face": {"N–Ti": {"for_each_molecule": 1.0, "mean_Å": 1.97}}, "heights_Å": [6.5, 6.5, 6.5, 6.5, 6.6, 6.6, 6.6, 6.6], "spacing_Å": 3.2, "hidden_share": 0.92, "widest_opening_Å": 0.9, "charge_e": -0.53, "dipole_e_Å": -1.16, "work_function_eV": 3.67}, {"molecules": 9, "per_nm2": 5.0, "is": "one more than the full layer", "bonds_to_the_face": {"N–Ti": {"for_each_molecule": 1.0, "mean_Å": 1.97}}, "heights_Å": [6.5, 6.5, 6.5, 6.6, 6.6, 6.6, 6.6, 6.6, 6.6], "spacing_Å": 3.5, "hidden_share": 0.97, "widest_opening_Å": 1.3, "charge_e": -0.52, "dipole_e_Å": -1.15, "work_function_eV": 3.64}]}, "full_layer": {"criterion": "By our own criterion the layer is full once further molecules would each gain over 0.7 eV less than the first, on average. That is, roughly and within bounds of our own, how much more weakly a molecule could bind and still be taken up and stay at 200 °C.", "molecules": 8, "per_nm2": 4.5, "count_by_each_method_among_the_listed_coverages": {"r²SCAN+rVV10": 8, "rev-vdW-DF2": 8, "optB88-vdW": 8, "RPBE": 8}}, "values": [{"quantity": "the energy of adding the first molecule", "eV": {"r²SCAN+rVV10": -1.27, "rev-vdW-DF2": -0.99, "optB88-vdW": -1.19, "RPBE": 0.21}, "agreement": "The slab's 3 methods with dispersion agree on the sign, and span 0.28 eV, or 22% of r²SCAN+rVV10's value. RPBE, without dispersion, has the opposite sign to r²SCAN+rVV10."}, {"quantity": "the mean energy of adding a molecule, up to the full layer", "eV": {"r²SCAN+rVV10": -1.2, "rev-vdW-DF2": -0.98, "optB88-vdW": -1.23, "RPBE": 0.24}, "agreement": "The slab's 3 methods with dispersion agree on the sign, and span 0.25 eV, or 21% of r²SCAN+rVV10's value. RPBE, without dispersion, has the opposite sign to r²SCAN+rVV10."}], "notes": ["On a 3×3 mesh of k-points, r²SCAN+rVV10 moves the first molecule's energy by -0.04 eV (3%).", "On a 3×3 mesh of k-points, r²SCAN+rVV10 moves the full layer's mean energy by -0.02 eV (2%).", "optB88-vdW's values are less sure, since the program warned of the cell with 4 molecules, the cell with 5 molecules, the cell with 6 molecules, the cell with 7 molecules, the cell with 8 molecules, the cell with 9 molecules and the layer with a hole (density in vacuum).", "rev-vdW-DF2's values are less sure, since the program warned of the cell with 4 molecules, the cell with 5 molecules, the cell with 6 molecules, the cell with 7 molecules, the cell with 8 molecules, the cell with 9 molecules and the layer with a hole (density in vacuum).", "RPBE's values are less sure, since the program warned of the cell with 4 molecules, the cell with 5 molecules, the cell with 6 molecules, the cell with 7 molecules, the cell with 8 molecules, the cell with 9 molecules and the layer with a hole (density in vacuum)."], "structure": {"about": "The full layer as r²SCAN+rVV10 relaxed it, in Å, without the hydrogens on carbon. The vacuum lies along +z.", "cell_in_the_plane": [[13.36, 0.0], [0.0, 13.36]], "molecules": ["N 1.44 4.04 14.50; C 1.77 3.25 15.56; C 2.47 2.04 15.42; C 2.78 1.23 16.50; C 2.43 1.63 17.79; C 1.76 2.84 17.96; C 1.43 3.63 16.88; H 1.05 4.93 14.82", "N -0.09 6.86 14.49; C -0.74 6.34 15.59; C -1.47 5.14 15.55; C -2.00 4.58 16.70; C -1.86 5.22 17.93; C -1.17 6.43 17.99; C -0.62 6.99 16.84; H 0.46 7.66 14.77", "N 1.44 10.72 14.50; C 1.77 9.93 15.56; C 2.47 8.72 15.42; C 2.78 7.91 16.50; C 2.43 8.31 17.79; C 1.76 9.52 17.96; C 1.43 10.31 16.88; H 1.05 11.61 14.82", "N -0.09 0.18 14.49; C -0.74 -0.34 15.59; C -1.47 -1.54 15.55; C -2.00 -2.10 16.70; C -1.86 -1.46 17.93; C -1.17 -0.25 17.99; C -0.62 0.31 16.84; H 0.46 0.98 14.77", "N 8.11 4.04 14.50; C 8.45 3.25 15.56; C 9.15 2.04 15.42; C 9.46 1.23 16.50; C 9.11 1.63 17.79; C 8.44 2.84 17.96; C 8.11 3.63 16.88; H 7.73 4.93 14.82", "N 6.59 6.86 14.49; C 5.94 6.34 15.59; C 5.21 5.14 15.55; C 4.68 4.58 16.70; C 4.82 5.22 17.93; C 5.51 6.43 17.99; C 6.05 6.99 16.84; H 7.14 7.66 14.77", "N 8.11 10.72 14.50; C 8.45 9.93 15.56; C 9.15 8.72 15.42; C 9.46 7.91 16.50; C 9.11 8.31 17.79; C 8.44 9.52 17.96; C 8.11 10.31 16.88; H 7.73 11.61 14.82", "N 6.59 0.18 14.49; C 5.94 -0.34 15.59; C 5.21 -1.54 15.55; C 4.68 -2.10 16.70; C 4.82 -1.46 17.93; C 5.51 -0.25 17.99; C 6.05 0.31 16.84; H 7.14 0.98 14.77"], "atoms_of_the_face_that_they_are_bonded_to": "Ti -0.03 -0.01 12.52; Ti 1.37 10.68 12.54; Ti 6.65 -0.01 12.52; Ti -0.03 6.67 12.52; Ti 8.05 10.68 12.54; Ti 1.37 4.00 12.54; Ti 6.65 6.67 12.52; Ti 8.05 4.00 12.54"}, "notes_on_the_results": {"doubts": ["The program warned of the cell with 4 molecules (density in vacuum).", "The program warned of the cell with 5 molecules (density in vacuum).", "The program warned of the cell with 6 molecules (density in vacuum).", "The program warned of the cell with 7 molecules (density in vacuum).", "The program warned of the cell with 8 molecules (density in vacuum).", "The program warned of the cell with 9 molecules (density in vacuum).", "The program warned of the layer with a hole (density in vacuum)."]}, "run_times": ["search for a layer's packing with the learned potential PET-MAD and D3(BJ), 10 runs (173 to 290 atoms): 345 to 2,361 s each on 32 vCPUs (AMD EPYC, Intel Xeon).", "r²SCAN+rVV10 relaxation, with the learned potential PET-MAD choosing the steps, 3 runs (160 to 251 atoms): 111 to 991 s each on 16 vCPUs (AMD EPYC).", "r²SCAN+rVV10 single point, with a search for lower electronic states, 12 runs (160 to 277 atoms): 751 to 2,308 s each on 16 vCPUs (AMD EPYC, Intel Xeon).", "anneals by molecular dynamics, and relaxations with a learned potential, and not DFT, 9 runs (173 to 277 atoms): 135 to 189 s each on one shared H100.", "r²SCAN+rVV10 start of a relaxation, with the learned potential PET-MAD choosing the steps, 45 runs (173 to 277 atoms): 131 to 655 s each on 16 vCPUs (AMD EPYC, Intel Xeon).", "r²SCAN+rVV10 relaxation of a molecule in the DFT code, with the learned potential PET-MAD choosing the steps, 2 runs (2 to 14 atoms): 13 to 44 s each on 8 vCPUs (AMD EPYC).", "r²SCAN+rVV10 single point of a molecule in the DFT code, with a search for lower electronic states, 2 runs (2 to 14 atoms): 14 to 64 s each on 8 vCPUs (AMD EPYC).", "search for a layer's weakest molecule with the learned potential PET-MAD and D3(BJ) (264 atoms): 139 s on 16 vCPUs (AMD EPYC).", "rev-vdW-DF2 single point, with a search for lower electronic states, 11 runs (160 to 277 atoms): 310 to 1,189 s each on 16 vCPUs (AMD EPYC, Intel Xeon).", "optB88-vdW single point, with a search for lower electronic states, 11 runs (160 to 277 atoms): 348 to 1,138 s each on 16 vCPUs (AMD EPYC, Intel Xeon).", "RPBE single point, with a search for lower electronic states, 11 runs (160 to 277 atoms): 360 to 1,352 s each on 16 vCPUs (AMD EPYC, Intel Xeon).", "rev-vdW-DF2 single point of a molecule in the DFT code, with a search for lower electronic states, 2 runs (2 to 14 atoms): 14 to 30 s each on 8 vCPUs (AMD EPYC).", "optB88-vdW single point of a molecule in the DFT code, with a search for lower electronic states, 2 runs (2 to 14 atoms): 14 to 28 s each on 8 vCPUs (AMD EPYC).", "RPBE single point of a molecule in the DFT code, with a search for lower electronic states, 2 runs (2 to 14 atoms): 7 to 15 s each on 8 vCPUs (AMD EPYC).", "r²SCAN+rVV10 single point, with a search for lower electronic states, 3 runs (160 to 264 atoms): 818 to 1,040 s each on 32 vCPUs (AMD EPYC, Intel Xeon)."]}